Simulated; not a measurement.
{"formula": "RbBrCl", "space_group": "I4/mmm", "property": "refractive index and optical absorption", "method": {"name": "r²SCAN+rVV10 by independent particles, moved to HSE06's gap, without excitons, local fields, phonons or spin–orbit coupling", "program": "dft", "known_error": "In our tests on 54 crystals with direct gaps over 1.2 eV, it missed the refractive index measured below the gap by 3% on average, while Abbe numbers were about a quarter too high, and absorption near the edge was often only half the measured."}, "notes": ["Local fields, which are strong in a molecule or a molecular ion, would lower the index most along its bonds, and can halve the birefringence.", "The onsets share the error of HSE06's gap. In our tests on 150 semiconductors to which it gave 1 to 4 eV, HSE06 missed the measured gap by 0.3 eV on average, and was up to about 1 eV too narrow in ionic ones.", "Coordinates of k are in the reciprocal axes of the conventional cell.", "The remaining notes are on the crystal's structure and ground state.", "The gap of a halide in r²SCAN+rVV10 is typically 25 to 35% too narrow, by our tests."], "structure": {"cell": {"a": 4.467, "c": 21.244}, "sites": [["Rb", "4e", 0, 0, 0.1557], ["Br", "4e", 0, 0, 0.4426], ["Cl", "4e", 0, 0, 0.3097]], "relaxed_in": "r²SCAN+rVV10", "starting_structure": "a calculated one from the Alexandria database"}, "values": {"refractive_index_at_long_wavelengths": 1.88, "electronic_permittivity": 3.71, "refractive_index_at_589_nm": 2.01, "refractive_index_at_589_nm_by_polarisation": {"across c": 1.58, "along c": 2.87}, "birefringence_at_long_wavelengths": 0.93, "birefringence_at_589_nm": 1.29, "abbe_number": 7.2, "onset_of_direct_absorption_at_1_per_μm_eV": 3.32, "onset_above_band_gap_eV": 0.01, "onset_of_direct_absorption_at_10_per_μm_eV": 3.36, "direct_absorption_at_589_nm_per_μm": 0, "efficiency_of_an_ideal_solar_cell_0.5_μm_thick_by_direct_absorption_percent": 2.1}, "ground_state": {"method": "r²SCAN+rVV10", "program": "dft", "energy_above_hull_meV_per_atom": 21, "magnetic_order": "none"}, "notes_on_the_results": {"notes": ["Every transition is moved up by 0.66 eV, which makes the least direct gap 3.32 eV, as in HSE06. That is also its band gap.", "The transition across r²SCAN+rVV10's least direct gap, at the zone-boundary point k = (0, 0, 1), is allowed: its Kane energy 2|p|²/m is 4.49 eV, as a mean over polarisations (0.03 across c and 13 along c). That is summed over the 3 transitions within about 0.03 eV of the lowest.", "Some polarisation reaches 1 per μm at 3.32 eV, and at 3.95 eV all of them do, a spread of 0.63 eV. By axis, it is first reached at 3.95 eV across c and 3.32 eV along c.", "Up to 10 eV, the mean ε₂, smoothed by 0.1 eV, has peaks of 18 at 3.7 eV, 1.7 at 7.7 eV and 3.7 at 9.5 eV.", "The mean indices, the absorption, its onsets and the efficiency are from n and k averaged over the three principal polarisations, whose permittivities are the eigenvalues of the complex tensor. The electronic permittivity is the mean of those eigenvalues in the static limit, and so needn't be the mean index squared.", "At photon energies where a polarisation has a negative ε₁ and an ε₂ under 0.05, it reflects light and hardly absorbs it, so its k counts as zero in the absorption, the onsets and the efficiency.", "The remaining notes are on the crystal's structure and ground state.", "The crystal's relaxation began in space group C2/m with 6 atoms in the primitive cell, and ended within 0.03 Å of the higher symmetry of space group I4/mmm."]}, "run_times": {"this_property": ["HSE06 single point with band energies (6 atoms, 60 k-points, bands at 4 k-points): 20 s on 16 vCPUs (Intel Xeon).", "r²SCAN+rVV10 single point with independent-particle optics (6 atoms, 80 k-points, 40-point k-mesh for the optics, 60 bands, k·p interpolation between the k-points): 32 s on 4 vCPUs (Intel Xeon).", "r²SCAN+rVV10 single point with independent-particle optics (6 atoms, 80 k-points, 1 k-point for the optics, 16 empty bands): 24 s on 4 vCPUs (Intel Xeon).", "Together these used 9.1 vCPU-minutes."]}}